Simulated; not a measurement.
{"formula": "Y6PS5", "space_group": "C2/m", "property": "orbital make-up of the electronic states", "method": {"name": "r²SCAN, with Löwdin's projections of the states", "program": "our DFT code", "known_error": "In our tests on 61 crystals, our DFT code and VASP agreed within 0.05 eV on a centre and 1 point on a share nine times in ten, but another choice of orbitals often changes a share by 10 to 60% of itself, and typically moves a centre by 0.1 eV, or by 0.3 for an early metal's d and 0.7 for a metal's p."}, "notes": ["Our DFT code projects the states on free atoms' orbitals, made orthogonal by Löwdin's method, and our own script averages over energy, so counts and shares are approximate.", "A shell's centre is the mean energy of the middle 80% of its filled states, over all its element's atoms, and its marks are the means around their 10% and 90% points. Its count includes its share of the bonds, so a formally empty shell has one too.", "Energies are from the Fermi level, and states are counted down to −17 eV. A shell may have gaps between its marks, so its centre is a mean and needn't be a level. Weight in a distant band can pull a mark far out, and the centre too.", "Densities of states are of both spins, and are converged to about 5%, except beside narrow peaks and in dips. Those at the Fermi level are averaged over about 0.1 eV, so beside a steep edge they take in its tail.", "The rest of the states lies in shells that aren't named, such as most elements' outer s, or in no orbital, as between the atoms. Most metals' empty p shells aren't projected on, so their neighbours' counts and shares take in part of that weight.", "The d shell of Y is wide enough to take in part of the neighbours' states, so its weight in the filled states and at the Fermi level can be too high."], "values": {"filled_shells": {"Y 4d": {"electrons_per_atom": 2.1, "centre_eV": null, "lower_mark_eV": null, "upper_mark_eV": -0.4}, "P 3p": {"electrons_per_atom": 3.9, "centre_eV": -3.7, "lower_mark_eV": -5.0, "upper_mark_eV": -3.4}, "S 3p": {"electrons_per_atom": 4.7, "centre_eV": -5.47, "lower_mark_eV": -6.5, "upper_mark_eV": -4.5}}, "states_at_the_fermi_level_per_eV_per_atom": 0.39, "mean_states_per_eV_per_atom_in_ranges_from_the_fermi_level": {"−1.5 to 0 eV": 0.25, "−0.3 to 0 eV": 0.35, "0 to 0.3 eV": 0.4, "0 to 1.5 eV": 0.54}, "shares_at_the_fermi_level_percent": {"Y 4d": 84, "S 3p": 7, "P 3p": 1, "the rest": 8}, "states_at_the_fermi_level_per_eV_per_atom_of_its_element": {"Y 4d": 0.65, "P 3p": 0.068, "S 3p": 0.068}}, "structure": {"cell": {"a": 6.798, "b": 11.799, "c": 6.808, "beta": 109.47}, "sites": [["Y", "4i", 0.246, 0, 0.7561], ["Y", "8j", 0.2452, 0.1629, 0.2447], ["P", "2a", 0, 0, 0], ["S", "2d", 0, 0.5, 0.5], ["S", "4g", 0, 0.3331, 0], ["S", "4h", 0, 0.1681, 0.5]], "relaxed_in": "r²SCAN", "starting_structure": "a calculated one from the Alexandria database"}, "ground_state": {"method": "r²SCAN", "program": "our DFT code", "energy_above_hull_meV_per_atom": 0, "magnetic_order": "none"}, "notes_on_the_results": {"notes": ["Part of Y 4d lies far down, among the s bands, which pull its lower mark down to −11.2 eV, and can pull its centre too, which comes out at −4.10 eV, so neither is given as a value.", "Within 1.5 eV of the Fermi level the density of states, per eV and atom and averaged over about 0.1 eV, is highest (0.77) at the upper end of that range. Within 1.5 eV of the Fermi level it is lowest (0.12) at the lower end of that range."]}, "run_times": {"this_property": ["Our DFT code, r²SCAN single point with density of states (12 atoms, 294 k-points, 1,440-point k-mesh for the density of states): 48 s on 16 vCPUs (AMD EPYC)."]}}